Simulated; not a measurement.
{"formula": "Rb3Ti3O(PO4)3(P2O7)", "space_group": "Pca2_1", "property": "cell", "units": {"volume": "Å³ per atom", "a": "Å", "b": "Å", "c": "Å"}, "notes": ["A calculated cell leaves out zero-point and thermal expansion, unless its method names them.", "The starting structure is a measured one from the Crystallography Open Database, with 124 atoms in the primitive cell.", "A method without structure_from relaxed the crystal itself. Its time sums all of its runs on this crystal, with any search of magnetic orders. A method with structure_from starts from that ground state, whose runs its time leaves out, and so does one with relaxed_again_from, which then relaxes the crystal by its own method. Runs on elements and free atoms, which many crystals share, are mostly left out too. Machines differ, so like runs' times can differ severalfold. K-points are counted before symmetry."], "calculated": {"the local density approximation": [{"method": "LDA", "program": "our DFT code", "values": {"volume": 13.37, "a": 18.077, "b": 6.258, "c": 14.658}, "vCPU_hours": 2.7, "longest_run": "Our DFT code, LDA single point (124 atoms, 30 k-points): 2.8 min on 16 vCPUs (Intel Xeon)"}], "GGAs": [{"method": "BLYP", "program": "our DFT code", "values": {"volume": 14.75, "a": 18.79, "b": 6.418, "c": 15.163}, "vCPU_hours": 2.5, "longest_run": "Our DFT code, BLYP single point with band energies (124 atoms, 6 k-points, bands at 24 k-points): 3.1 min on 16 vCPUs (Intel Xeon)"}, {"method": "PBE", "program": "VASP 6.6.1", "values": {"volume": 14.39, "a": 18.624, "b": 6.372, "c": 15.036}}, {"method": "PBE", "program": "our DFT code", "values": {"volume": 14.41, "a": 18.634, "b": 6.375, "c": 15.045}, "vCPU_hours": 2.0, "longest_run": "Our DFT code, PBE single point with band energies (124 atoms, 6 k-points, bands at 24 k-points): 96 s on 16 vCPUs (AMD EPYC)"}, {"method": "PBEsol", "program": "our DFT code", "values": {"volume": 13.91, "a": 18.379, "b": 6.317, "c": 14.859}, "vCPU_hours": 2.9, "longest_run": "Our DFT code, PBEsol single point (124 atoms, 6 k-points, spin-polarised): 3.3 min on 16 vCPUs (Intel Xeon)"}, {"method": "PBEsol", "program": "VASP 6.6.1", "values": {"volume": 13.92, "a": 18.384, "b": 6.317, "c": 14.86}}, {"method": "revPBE", "program": "our DFT code", "values": {"volume": 14.84, "a": 18.853, "b": 6.416, "c": 15.211}, "vCPU_hours": 2.9, "longest_run": "Our DFT code, revPBE single point with band energies (124 atoms, 6 k-points, bands at 25 k-points): 3.4 min on 16 vCPUs (Intel Xeon)"}, {"method": "RPBE", "program": "our DFT code", "values": {"volume": 14.95, "a": 18.904, "b": 6.428, "c": 15.256}, "vCPU_hours": 3.4, "longest_run": "Our DFT code, RPBE relaxation (124 atoms, 6 k-points, 7 steps): 2.7 min on 16 vCPUs (Intel Xeon)"}], "GGAs with dispersion forces": [{"method": "optB86b-vdW", "program": "VASP 6.6.1", "values": {"volume": 13.91, "a": 18.336, "b": 6.334, "c": 14.845}}, {"method": "optB88-vdW", "program": "VASP 6.6.1", "values": {"volume": 13.96, "a": 18.357, "b": 6.345, "c": 14.864}}, {"method": "PBE+D3", "program": "our DFT code", "values": {"volume": 14.01, "a": 18.404, "b": 6.343, "c": 14.886}, "vCPU_hours": 2.1, "longest_run": "Our DFT code, PBE+D3 single point (124 atoms, 6 k-points, spin-polarised): 1.8 min on 16 vCPUs (AMD EPYC)"}, {"method": "rev-vdW-DF2", "program": "VASP 6.6.1", "values": {"volume": 13.94, "a": 18.359, "b": 6.339, "c": 14.859}}, {"method": "revPBE+D3", "program": "our DFT code", "values": {"volume": 14.05, "a": 18.433, "b": 6.349, "c": 14.892}, "vCPU_hours": 2.1, "longest_run": "Our DFT code, revPBE+D3 single point with band energies (124 atoms, 6 k-points, bands at 24 k-points): 92 s on 16 vCPUs (AMD EPYC)"}, {"method": "rVV10", "program": "VASP 6.6.1", "values": {"volume": 14.12, "a": 18.411, "b": 6.375, "c": 14.921}}, {"method": "vdW-DF-cx", "program": "VASP 6.6.1", "values": {"volume": 13.91, "a": 18.359, "b": 6.326, "c": 14.85}}, {"method": "vdW-DF3-opt2", "program": "VASP 6.6.1", "values": {"volume": 13.86, "a": 18.312, "b": 6.33, "c": 14.83}}], "meta-GGAs": [{"method": "LAK", "program": "VASP 6.6.1", "values": {"volume": 13.85, "a": 18.303, "b": 6.329, "c": 14.827}}, {"method": "MS2", "program": "VASP 6.6.1", "values": {"volume": 13.87, "a": 18.355, "b": 6.314, "c": 14.838}}, {"method": "r²SCAN", "program": "our DFT code", "values": {"volume": 13.88, "a": 18.358, "b": 6.316, "c": 14.847}, "vCPU_hours": 3.0, "longest_run": "Our DFT code, r²SCAN single point (124 atoms, 30 k-points): 2.9 min on 16 vCPUs (Intel Xeon)"}, {"method": "r²SCAN", "program": "VASP 6.6.1", "values": {"volume": 13.87, "a": 18.356, "b": 6.314, "c": 14.84}}, {"method": "r²SCAN+D3", "program": "our DFT code", "values": {"volume": 13.71, "a": 18.247, "b": 6.303, "c": 14.776}, "vCPU_hours": 1.9, "longest_run": "Our DFT code, r²SCAN+D3 single point (124 atoms, 30 k-points): 98 s on 16 vCPUs (AMD EPYC)"}, {"method": "r²SCAN+D4", "program": "our DFT code", "values": {"volume": 13.75, "a": 18.275, "b": 6.306, "c": 14.793}, "vCPU_hours": 2.2, "longest_run": "Our DFT code, r²SCAN+D4 single point with band energies (124 atoms, 6 k-points, bands at 11 k-points): 2.1 min on 16 vCPUs (Intel Xeon)"}, {"method": "r²SCAN+rVV10", "program": "our DFT code", "values": {"volume": 13.68, "a": 18.224, "b": 6.302, "c": 14.768}, "vCPU_hours": 2.8, "longest_run": "Our DFT code, r²SCAN+rVV10 single point (124 atoms, 30 k-points): 3.2 min on 16 vCPUs (Intel Xeon)"}], "hybrid functionals": [{"method": "B3LYP", "program": "our DFT code", "values": {"volume": 14.22, "a": 18.557, "b": 6.347, "c": 14.97}, "vCPU_hours": 8.1, "longest_run": "Our DFT code, B3LYP relaxation (124 atoms, 3 k-points, 9 steps): 5.4 min on 32 vCPUs (AMD EPYC)"}, {"method": "HSE06", "program": "our DFT code", "values": {"volume": 13.94, "a": 18.425, "b": 6.308, "c": 14.868}, "vCPU_hours": 7.2, "longest_run": "Our DFT code, HSE06 relaxation (124 atoms, 3 k-points, 7 steps): 3.6 min on 32 vCPUs (AMD EPYC)"}, {"method": "HSE06+D3", "program": "our DFT code", "values": {"volume": 13.52, "a": 18.168, "b": 6.277, "c": 14.697}, "vCPU_hours": 7.3, "longest_run": "Our DFT code, HSE06+D3 relaxation (124 atoms, 3 k-points, 7 steps): 3.8 min on 32 vCPUs (AMD EPYC)"}, {"method": "HSEsol", "program": "our DFT code", "values": {"volume": 13.6, "a": 18.247, "b": 6.269, "c": 14.738}, "vCPU_hours": 429, "longest_run": "Our DFT code, HSEsol single point with band energies, unfinished (124 atoms, 4 k-points, bands at 1 k-point): 10 h on 32 vCPUs (AMD EPYC)"}, {"method": "PBE0", "program": "our DFT code", "values": {"volume": 13.92, "a": 18.418, "b": 6.307, "c": 14.863}, "vCPU_hours": 6.6, "longest_run": "Our DFT code, PBE0 single point with band energies (124 atoms, 4 k-points, bands at 1 k-point): 3.4 min on 32 vCPUs (AMD EPYC)"}, {"method": "r²SCAN0", "program": "our DFT code", "values": {"volume": 13.63, "a": 18.255, "b": 6.276, "c": 14.751}, "vCPU_hours": 7.1, "longest_run": "Our DFT code, r²SCAN0 relaxation (124 atoms, 3 k-points, 6 steps): 3.5 min on 32 vCPUs (AMD EPYC)"}, {"method": "r²SCANh", "program": "our DFT code", "values": {"volume": 13.77, "a": 18.314, "b": 6.299, "c": 14.806}, "vCPU_hours": 6.5, "longest_run": "Our DFT code, r²SCANh single point with band energies (124 atoms, 4 k-points, bands at 1 k-point): 3.4 min on 32 vCPUs (AMD EPYC)"}]}, "without_a_value": [{"methods": ["SCAN in VASP"], "why": "Our set-up doesn't run it."}, {"methods": ["HSE06 in VASP"], "why": "It gave no result. The cell is over our size limit for HSE06 in VASP, which counts its volume, electrons and k-points."}, {"methods": ["AM05 in VASP", "BEEF-vdW in VASP", "revTPSS in VASP"], "why": "It gave no result. It was stopped before it finished."}, {"methods": ["vdW-DF2 in VASP"], "why": "It gave no result. The electrons did not reach self-consistency."}, {"methods": ["r²SCAN in ABINIT"], "why": "It gave no result. Our own script stopped one of ABINIT's runs in the first step of its SCF, because its log had been silent for 30 minutes. It may only have been slow. That is listed as an error, though the stop was ours."}, {"methods": ["r²SCAN-L in VASP"], "why": "Our set-up doesn't run it."}, {"methods": ["OFR2 in VASP"], "why": "Our set-up doesn't run it."}]}